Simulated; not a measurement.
{"formula": "TiIrIn", "space_group": "C2/m", "property": "Bader charges", "method": {"name": "r²SCAN, with Bader's analysis of the density", "program": "our DFT code", "known_error": "In our tests on over 100 crystals, our DFT code's and VASP's mean charges of an element differed by 0.01 e in the median, and by about 0.3 e at most, in perchlorates, where our DFT code's match a calculation with all the electrons."}, "notes": ["A Bader charge is not an oxidation state: in a salt it's usually smaller, and in an alloy it also counts how the atoms share the space.", "Our own script averages the atoms' charges, and gives any maximum of the density on a bond between two like atoms of a non-metal or metalloid to those atoms.", "Electrons between the atoms, as in an electride, count as an atom's unless the density has a maximum there.", "The values leave out spin–orbit coupling."], "structure": {"cell": {"a": 5.911, "b": 5.91, "c": 6.495, "beta": 95.44}, "sites": [["Ti", "4g", 0, 0.247, 0], ["Ir", "4i", 0.2646, 0, 0.2205], ["In", "4i", 0.2281, 0, 0.6414]], "relaxed_in": "r²SCAN", "starting_structure": "a calculated one from the Alexandria database"}, "values": {"mean_charges_e": {"Ti": 1.47, "Ir": -1.83, "In": 0.37}, "mean_basin_volumes_Å3": {"Ti": 9.6, "Ir": 26.1, "In": 20.8}}, "ground_state": {"method": "r²SCAN", "program": "our DFT code", "energy_above_hull_meV_per_atom": 79, "magnetic_order": "none"}, "run_times": {"this_property": ["Our DFT code, r²SCAN single point with Bader charges (6 atoms, 810 k-points): 35 s on 4 vCPUs (AMD EPYC)."]}}